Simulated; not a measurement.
{"formula": "TcRu", "space_group": "P-6m2", "property": "relaxed structure and formation energy", "method": {"name": "r²SCAN", "program": "dft", "known_error": "On alloys and other crystals with few anions or none in our tests, it missed measured formation enthalpies by 0.05 eV per atom and volumes by 1.5% on average. Its competing phases and elements may have used any of our builds. Put on one zero, their energies agreed within 0.13 meV per atom in nine of ten, but about one magnetic run in fifty ended in another state."}, "notes": ["A learned potential took the relaxation's first steps, and DFT finished it. No distortion of lower symmetry was looked for, except any that an order of spins or orbitals brings, so the crystal may be unstable against one.", "The hull is built from a list of measured and predicted phases of these elements, in the same method. Most of those were relaxed by a learned potential and then loosely by DFT, which in a few left the potential's cell as it was.", "In our tests the cohesive energies of 22 transition metals missed by 0.4 eV per atom on average, and a compound carries its elements' errors in proportion.", "The density takes Tc's mass number as 98.", "The states at the Fermi level are averaged over about 0.1 eV.", "The formation energy is relative to hcp Tc and hcp Ru.", "The relaxed crystal is itself among the listed phases, one from the Materials Project.", "Technetium has no stable isotope, so this crystal is radioactive."], "values": {"formation_energy_eV_per_atom": -0.066, "energy_above_hull_meV_per_atom": 15, "cohesive_energy_eV_per_atom": 6.34, "band_gap_eV": 0.0, "states_at_fermi_level_per_eV_per_atom": 0.83, "unenhanced_sommerfeld_coefficient_mJ_per_K2_per_mol_of_atoms": 1.94, "density_g_per_cm3": 11.95, "volume_Å3_per_atom": 13.82, "magnetic_order": "none", "dimensions_of_bonding": 3, "is_polar": false, "nearest_neighbours_Å": {"Tc–Ru": 2.67}, "neighbours": {"Tc": "6 Ru at 2.67 Å and 6 Tc at 2.72 Å [anticuboctahedron]", "Ru": "6 Tc at 2.67 Å and 6 Ru at 2.72 Å [anticuboctahedron]"}, "lowest_mixture_of_other_formulas": [{"formula": "Tc3Ru2", "space_group": "C2/c", "share_of_atoms": 0.714, "formation_energy_eV_per_atom": -0.064, "structure_is_from": "Alexandria"}, {"formula": "TcRu3", "space_group": "P6_3/mmc", "share_of_atoms": 0.286, "formation_energy_eV_per_atom": -0.07, "structure_is_from": "the Materials Project"}], "energy_above_that_mixture_meV_per_atom": 0}, "structure": {"cell": {"a": 2.722, "c": 4.306}, "sites": [["Tc", "1a", 0, 0, 0], ["Ru", "1d", "1/3", "2/3", 0.5]], "relaxed_in": "r²SCAN", "before_relaxation": {"source": "a calculated one from the Materials Project", "space_group": "P-6m2", "cell": {"a": 2.725, "c": 4.313}, "sites": [["Tc", "1a", 0, 0, 0], ["Ru", "1d", "1/3", "2/3", 0.5]]}}, "notes_on_the_results": {"notes": ["The crystal lies 15 meV per atom above another structure of this formula, one from OQMD in space group Pmma. That structure has a formation energy of −0.081 eV per atom and 13.8 Å³ per atom, and is listed with 4 atoms in its primitive cell. On its own mesh of k-points, that structure's gap is zero in r²SCAN.", "No lower state came from starting with parallel or opposed spins."]}, "run_times": {"relaxation_and_ground_state": ["The learned potential PET-MAD, first guess at the structure, which DFT may not use (2 atoms): 10 s on 4 vCPUs (Intel Xeon).", "r²SCAN single point, 10 runs: from 3 s (2 atoms, 2,250 k-points, light settings) to 16 s (4 atoms, 1,125 k-points, spin-polarised, light settings) on 4 vCPUs, summing to 90 s.", "r²SCAN relaxation, 2 runs (2 atoms): 13 s (3,888 k-points, 6 steps) and 16 s (9,216 k-points, 5 steps) on 4 vCPUs (Intel Xeon 6975P-C).", "r²SCAN single point with band energies (2 atoms, 1,764 k-points, bands at 502 k-points): 12 s on 4 vCPUs (Intel Xeon Platinum 8488C).", "Together these used 9.4 vCPU-minutes."]}}